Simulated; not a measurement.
{"series": "Dopants on 1.39% of the O sites of ZnO (5.9×10²⁰ cm⁻³)", "what_changes": "the dopant", "about": "These values are gathered from the members' own records, and the series may have further members that aren't given here. A pair of members is compared in the methods that have both. The methods disagree on it if two put it in opposite orders, each by more than any stated margin, and it's otherwise too close to tell if one is within that margin. Signs are counted likewise. A percentage is null where the mean size is within the margin. Agreement between methods doesn't show that they're right.", "quantities": [{"quantity": "free electrons for each dopant, with holes negative", "methods_and_checks": ["Plane-wave PAW calculations in VASP 6.6.1 (our patched build) of ordered supercells with the undoped lattice, on r²SCAN's structures (with rVV10 in a layered host), with no spin–orbit coupling. Our own script unfolds their bands onto the host's."], "members": [{"member": "H", "r²SCAN": 1.0, "TASK": 1.0, "LAK": 1.0}, {"member": "F", "r²SCAN": 1.0, "TASK": 1.0, "LAK": 1.0}, {"member": "S", "r²SCAN": 0.0, "TASK": 0.0, "LAK": 0.0}, {"member": "Se", "note": "In r²SCAN and LAK other states lie between the host's edges, so the cell's own gap is narrower.", "r²SCAN": 0.0, "TASK": 0.0, "LAK": 0.0}, {"member": "Br", "r²SCAN": 1.0, "TASK": 1.0, "LAK": 1.0}, {"member": "I", "r²SCAN": 1.0, "TASK": 1.0, "LAK": 1.0}], "agreement": {"margin": 0.15, "all methods": {"on_each_member's_sign": {"agree": 4, "disagree": 0, "too_close_to_tell": 2}, "on_each_pair's_order": {"agree": 8, "disagree": 0, "too_close_to_tell": 7}}, "TASK against r²SCAN": {"on_each_member's_sign": {"agree": 4, "disagree": 0, "too_close_to_tell": 2}, "on_each_pair's_order": {"agree": 8, "disagree": 0, "too_close_to_tell": 7}, "mean_difference": 0.0, "mean_absolute_difference_as_percent_of_the_mean_size": 0.0, "mean_absolute_difference_in_changes_between_members_as_percent_of_their_mean_size": 0.0}, "LAK against r²SCAN": {"on_each_member's_sign": {"agree": 4, "disagree": 0, "too_close_to_tell": 2}, "on_each_pair's_order": {"agree": 8, "disagree": 0, "too_close_to_tell": 7}, "mean_difference": 0.0, "mean_absolute_difference_as_percent_of_the_mean_size": 0.0, "mean_absolute_difference_in_changes_between_members_as_percent_of_their_mean_size": 0.0}}}, {"quantity": "the change in the gap between the host's band edges, at the undoped lattice, in eV", "methods_and_checks": ["Plane-wave PAW calculations in VASP 6.6.1 (our patched build) of ordered supercells with the undoped lattice, on r²SCAN's structures (with rVV10 in a layered host), with no spin–orbit coupling. Our own script unfolds their bands onto the host's. None of these functionals has the carriers' dynamical screening, which narrows a real doped crystal's gap, and only the hybrid has part of their exchange. The gap's narrowing by carriers missed our check: for Si in β-Ga₂O₃ and Zn in GaAs, HSE06 gave only about 12% of that inferred from measurements, and the meta-GGAs about 5%. For 11 isovalent dopants in tetrahedral hosts and In₂O₃, HSE06's change of gap, with the lattice free, always had the measured sign, and a median error of 0.02 eV, or 18% (15 to 34% in the meta-GGAs). It missed our check on the differences between one host's dopants. The array's shape matters. For 147 dopants in two shapes of cell, scaled to one concentration, r²SCAN's change of gap differed by a median of 0.012 eV (28% of it), and for one in ten by over 0.04 eV, or more than its own size. The edges are the host's own, at Γ and at Γ, and each is the mean of any states that the dopant splits, at one k-point of the cell. Its own states, a split-off one or another valley may lie further into the gap."], "members": [{"member": "H", "r²SCAN": 0.115, "TASK": 0.082, "LAK": 0.113}, {"member": "F", "r²SCAN": -0.027, "TASK": -0.045, "LAK": -0.026}, {"member": "S", "r²SCAN": 0.022, "TASK": 0.022, "LAK": 0.029}, {"member": "Se", "note": "In r²SCAN and LAK other states lie between the host's edges, so the cell's own gap is narrower.", "r²SCAN": 0.01, "TASK": 0.006, "LAK": 0.017}, {"member": "Br", "r²SCAN": 0.008, "TASK": -0.019, "LAK": 0.019}, {"member": "I", "r²SCAN": 0.011, "TASK": -0.021, "LAK": 0.022}], "agreement": {"margin": 0.01, "all methods": {"on_each_member's_sign": {"agree": 3, "disagree": 2, "too_close_to_tell": 1}, "on_each_pair's_order": {"agree": 10, "disagree": 0, "too_close_to_tell": 5}}, "TASK against r²SCAN": {"on_each_member's_sign": {"agree": 3, "disagree": 1, "too_close_to_tell": 2}, "on_each_pair's_order": {"agree": 12, "disagree": 0, "too_close_to_tell": 3}, "mean_difference": -0.019, "mean_absolute_difference_as_percent_of_the_mean_size": 59.1, "mean_absolute_difference_in_changes_between_members_as_percent_of_their_mean_size": 34.3}, "LAK against r²SCAN": {"on_each_member's_sign": {"agree": 4, "disagree": 0, "too_close_to_tell": 2}, "on_each_pair's_order": {"agree": 10, "disagree": 0, "too_close_to_tell": 5}, "mean_difference": 0.00583, "mean_absolute_difference_as_percent_of_the_mean_size": 20.2, "mean_absolute_difference_in_changes_between_members_as_percent_of_their_mean_size": 12.6}}}, {"quantity": "the change in the gap once the lattice is free, in eV", "methods_and_checks": ["Plane-wave PAW calculations in VASP 6.6.1 (our patched build) of ordered supercells with the undoped lattice, on r²SCAN's structures (with rVV10 in a layered host), with no spin–orbit coupling. Our own script unfolds their bands onto the host's. None of these functionals has the carriers' dynamical screening, which narrows a real doped crystal's gap, and only the hybrid has part of their exchange. The gap's narrowing by carriers missed our check: for Si in β-Ga₂O₃ and Zn in GaAs, HSE06 gave only about 12% of that inferred from measurements, and the meta-GGAs about 5%. For 11 isovalent dopants in tetrahedral hosts and In₂O₃, HSE06's change of gap, with the lattice free, always had the measured sign, and a median error of 0.02 eV, or 18% (15 to 34% in the meta-GGAs). It missed our check on the differences between one host's dopants. The array's shape matters. For 147 dopants in two shapes of cell, scaled to one concentration, r²SCAN's change of gap differed by a median of 0.012 eV (28% of it), and for one in ten by over 0.04 eV, or more than its own size. The edges are the host's own, at Γ and at Γ, and each is the mean of any states that the dopant splits, at one k-point of the cell. Its own states, a split-off one or another valley may lie further into the gap. To that is added the undoped host's change of gap, in r²SCAN, under the strain that would free the doped cell."], "members": [{"member": "H", "r²SCAN": 0.11, "TASK": 0.078, "LAK": 0.109}, {"member": "F", "r²SCAN": -0.034, "TASK": -0.051, "LAK": -0.033}, {"member": "S", "r²SCAN": 0.011, "TASK": 0.011, "LAK": 0.018}, {"member": "Se", "note": "In r²SCAN and LAK other states lie between the host's edges, so the cell's own gap is narrower.", "r²SCAN": -0.004, "TASK": -0.008, "LAK": 0.003}, {"member": "Br", "r²SCAN": -0.01, "TASK": -0.037, "LAK": 0.001}, {"member": "I", "r²SCAN": -0.011, "TASK": -0.043, "LAK": 0.0}], "agreement": {"margin": 0.01, "all methods": {"on_each_member's_sign": {"agree": 3, "disagree": 0, "too_close_to_tell": 3}, "on_each_pair's_order": {"agree": 11, "disagree": 0, "too_close_to_tell": 4}}, "TASK against r²SCAN": {"on_each_member's_sign": {"agree": 4, "disagree": 0, "too_close_to_tell": 2}, "on_each_pair's_order": {"agree": 11, "disagree": 0, "too_close_to_tell": 4}, "mean_difference": -0.0187, "mean_absolute_difference_as_percent_of_the_mean_size": 62.2, "mean_absolute_difference_in_changes_between_members_as_percent_of_their_mean_size": 32.1}, "LAK against r²SCAN": {"on_each_member's_sign": {"agree": 3, "disagree": 0, "too_close_to_tell": 3}, "on_each_pair's_order": {"agree": 12, "disagree": 0, "too_close_to_tell": 3}, "mean_difference": 0.006, "mean_absolute_difference_as_percent_of_the_mean_size": 21.1, "mean_absolute_difference_in_changes_between_members_as_percent_of_their_mean_size": 11.4}}}, {"quantity": "the Fermi level's depth into the conduction band, in eV", "methods_and_checks": ["Plane-wave PAW calculations in VASP 6.6.1 (our patched build) of ordered supercells with the undoped lattice, on r²SCAN's structures (with rVV10 in a layered host), with no spin–orbit coupling. Our own script unfolds their bands onto the host's. The rise of the absorption edge, or of the Fermi level over the valence edge, missed our check: for 10 donors in oxides and GaN, HSE06's was always above the measured one, by a median of 0.24 eV, or 82%, and the meta-GGAs' by 0.23 to 0.29 eV. It had the right order in 39 of the 41 pairs of one lab's samples that differ by over 0.05 eV. Between two shapes of cell, for 120 donors and acceptors in r²SCAN, the dopant's effect on the Fermi level differed by a median of 0.006 eV (2% of its depth), and for one in ten by over 0.04 eV (9%). Its effect on the mass differed by under 4% of the mass for nine in ten."], "members": [{"member": "H", "r²SCAN": 0.776, "TASK": 0.709, "LAK": 0.748}, {"member": "F", "r²SCAN": 0.863, "TASK": 0.785, "LAK": 0.827}, {"member": "Br", "r²SCAN": 0.867, "TASK": 0.789, "LAK": 0.83}, {"member": "I", "r²SCAN": 0.868, "TASK": 0.791, "LAK": 0.832}], "agreement": {"margin": 0.03, "all methods": {"on_each_member's_sign": {"agree": 4, "disagree": 0}, "on_each_pair's_order": {"agree": 3, "disagree": 0, "too_close_to_tell": 3}}, "TASK against r²SCAN": {"on_each_member's_sign": {"agree": 4, "disagree": 0}, "on_each_pair's_order": {"agree": 3, "disagree": 0, "too_close_to_tell": 3}, "mean_difference": -0.075, "mean_absolute_difference_as_percent_of_the_mean_size": 8.9, "mean_absolute_difference_in_changes_between_members_as_percent_of_their_mean_size": 12.1}, "LAK against r²SCAN": {"on_each_member's_sign": {"agree": 4, "disagree": 0}, "on_each_pair's_order": {"agree": 3, "disagree": 0, "too_close_to_tell": 3}, "mean_difference": -0.0343, "mean_absolute_difference_as_percent_of_the_mean_size": 4.1, "mean_absolute_difference_in_changes_between_members_as_percent_of_their_mean_size": 9.6}}}, {"quantity": "the electrons' optical mass, in free electron masses", "methods_and_checks": ["Plane-wave PAW calculations in VASP 6.6.1 (our patched build) of ordered supercells with the undoped lattice, on r²SCAN's structures (with rVV10 in a layered host), with no spin–orbit coupling. Our own script unfolds their bands onto the host's. The masses missed our check against measured plasma energies: for 10 pairs of host and dopant, HSE06's median error was 32%, and the meta-GGAs' 19 to 34%. In HSE06, Mo in In₂O₃ got no mass, and counts as a miss. P in Ge was within 1%, Sn in In₂O₃ about 10% too light, C in GaAs 45% too heavy, and Nb in SrTiO₃ 65% too light. Two labs' masses for Al in ZnO themselves differ by a factor of 1.8. Between two shapes of cell, for 120 donors and acceptors in r²SCAN, the dopant's effect on the Fermi level differed by a median of 0.006 eV (2% of its depth), and for one in ten by over 0.04 eV (9%). Its effect on the mass differed by under 4% of the mass for nine in ten."], "members": [{"member": "H", "r²SCAN": 0.424, "TASK": 0.43, "LAK": 0.428}, {"member": "F", "r²SCAN": 0.398, "TASK": 0.399, "LAK": 0.401}, {"member": "Br", "r²SCAN": 0.395, "TASK": 0.397, "LAK": 0.398}, {"member": "I", "r²SCAN": 0.394, "TASK": 0.396, "LAK": 0.397}], "agreement": {"margin": 0.03, "all methods": {"on_each_member's_sign": {"agree": 4, "disagree": 0}, "on_each_pair's_order": {"agree": 0, "disagree": 0, "too_close_to_tell": 6}}, "TASK against r²SCAN": {"on_each_member's_sign": {"agree": 4, "disagree": 0}, "on_each_pair's_order": {"agree": 0, "disagree": 0, "too_close_to_tell": 6}, "mean_difference": 0.00275, "mean_absolute_difference_as_percent_of_the_mean_size": 0.7, "mean_absolute_difference_in_changes_between_members_as_percent_of_their_mean_size": null}, "LAK against r²SCAN": {"on_each_member's_sign": {"agree": 4, "disagree": 0}, "on_each_pair's_order": {"agree": 0, "disagree": 0, "too_close_to_tell": 6}, "mean_difference": 0.00325, "mean_absolute_difference_as_percent_of_the_mean_size": 0.8, "mean_absolute_difference_in_changes_between_members_as_percent_of_their_mean_size": null}}}, {"quantity": "the electrons' optical mass over that of the undoped host's rigid bands with as many, less one, in %", "methods_and_checks": ["Plane-wave PAW calculations in VASP 6.6.1 (our patched build) of ordered supercells with the undoped lattice, on r²SCAN's structures (with rVV10 in a layered host), with no spin–orbit coupling. Our own script unfolds their bands onto the host's. Between two shapes of cell, for 120 donors and acceptors in r²SCAN, the dopant's effect on the Fermi level differed by a median of 0.006 eV (2% of its depth), and for one in ten by over 0.04 eV (9%). Its effect on the mass differed by under 4% of the mass for nine in ten."], "members": [{"member": "H", "r²SCAN": 7.0, "TASK": 8.0, "LAK": 8.0}, {"member": "F", "r²SCAN": 1.0, "TASK": 0.0, "LAK": 1.0}, {"member": "Br", "r²SCAN": 0.0, "TASK": 0.0, "LAK": 0.0}, {"member": "I", "r²SCAN": 0.0, "TASK": 0.0, "LAK": 0.0}], "agreement": {"margin": 8.0, "all methods": {"on_each_member's_sign": {"agree": 0, "disagree": 0, "too_close_to_tell": 4}, "on_each_pair's_order": {"agree": 0, "disagree": 0, "too_close_to_tell": 6}}, "TASK against r²SCAN": {"on_each_member's_sign": {"agree": 0, "disagree": 0, "too_close_to_tell": 4}, "on_each_pair's_order": {"agree": 0, "disagree": 0, "too_close_to_tell": 6}, "mean_difference": 0.0, "mean_absolute_difference_as_percent_of_the_mean_size": null, "mean_absolute_difference_in_changes_between_members_as_percent_of_their_mean_size": null}, "LAK against r²SCAN": {"on_each_member's_sign": {"agree": 0, "disagree": 0, "too_close_to_tell": 4}, "on_each_pair's_order": {"agree": 0, "disagree": 0, "too_close_to_tell": 6}, "mean_difference": 0.25, "mean_absolute_difference_as_percent_of_the_mean_size": null, "mean_absolute_difference_in_changes_between_members_as_percent_of_their_mean_size": null}}}, {"quantity": "the rise of the vertical absorption edge with electrons, at the undoped lattice, in eV", "methods_and_checks": ["Plane-wave PAW calculations in VASP 6.6.1 (our patched build) of ordered supercells with the undoped lattice, on r²SCAN's structures (with rVV10 in a layered host), with no spin–orbit coupling. Our own script unfolds their bands onto the host's. None of these functionals has the carriers' dynamical screening, which narrows a real doped crystal's gap, and only the hybrid has part of their exchange. The rise of the absorption edge, or of the Fermi level over the valence edge, missed our check: for 10 donors in oxides and GaN, HSE06's was always above the measured one, by a median of 0.24 eV, or 82%, and the meta-GGAs' by 0.23 to 0.29 eV. It had the right order in 39 of the 41 pairs of one lab's samples that differ by over 0.05 eV."], "members": [{"member": "H", "r²SCAN": 0.977, "TASK": 0.88, "LAK": 0.947}, {"member": "F", "r²SCAN": 0.922, "TASK": 0.829, "LAK": 0.887}, {"member": "Br", "r²SCAN": 0.961, "TASK": 0.859, "LAK": 0.935}, {"member": "I", "r²SCAN": 0.965, "TASK": 0.858, "LAK": 0.939}], "agreement": {"margin": 0.03, "all methods": {"on_each_member's_sign": {"agree": 4, "disagree": 0}, "on_each_pair's_order": {"agree": 1, "disagree": 0, "too_close_to_tell": 5}}, "TASK against r²SCAN": {"on_each_member's_sign": {"agree": 4, "disagree": 0}, "on_each_pair's_order": {"agree": 1, "disagree": 0, "too_close_to_tell": 5}, "mean_difference": -0.0998, "mean_absolute_difference_as_percent_of_the_mean_size": 10.4, "mean_absolute_difference_in_changes_between_members_as_percent_of_their_mean_size": null}, "LAK against r²SCAN": {"on_each_member's_sign": {"agree": 4, "disagree": 0}, "on_each_pair's_order": {"agree": 3, "disagree": 0, "too_close_to_tell": 3}, "mean_difference": -0.0292, "mean_absolute_difference_as_percent_of_the_mean_size": 3.1, "mean_absolute_difference_in_changes_between_members_as_percent_of_their_mean_size": null}}}, {"quantity": "the lattice's mean linear strain over the dopants' density, in Å³", "methods_and_checks": ["r²SCAN in VASP 6.6.1 (our patched build): the stress of an ordered supercell, relaxed at the undoped lattice, over the host's stiffness. Against measured lattices, for 17 dopants in Si, Ge, diamond, GaAs, GaSb and two oxides, the median error in the strain over the dopants' density was 0.25 Å³, or 9%, with every sign right, which passed our check. In those oxides, Nb's in SrTiO₃ was 1% too large, and Sn's in In₂O₃ 37% too small. It has no layered host."], "members": [{"member": "H", "r²SCAN": 0.95}, {"member": "F", "r²SCAN": 2.31}, {"member": "S", "r²SCAN": 3.87}, {"member": "Se", "note": "In r²SCAN and LAK other states lie between the host's edges, so the cell's own gap is narrower.", "r²SCAN": 5.03}, {"member": "Br", "r²SCAN": 6.29}, {"member": "I", "r²SCAN": 7.89}]}, {"quantity": "the scattering potential for electrons, in eV Å³", "methods_and_checks": ["Plane-wave PAW calculations in VASP 6.6.1 (our patched build) of ordered supercells with the undoped lattice, on r²SCAN's structures (with rVV10 in a layered host), with no spin–orbit coupling. Our own script unfolds their bands onto the host's. The array folds host states near the conduction edge onto each other, and the dopant's self-consistent potential mixes them. The scattering potential is the root-mean-square matrix element between those that first become nearly level, about 0.54 eV from the edge and 0.40 Å⁻¹ apart, times the cell's volume. Where a second band is nearly level at the same wavevector, the mean includes the element with it too, which may be zero by symmetry. In the Born approximation the rate of scattering between them goes as its square. It isn't a mobility, and says nothing of scattering between other states. It's left out where the dopant mixes them strongly with further levels. It hasn't been checked against measurements."], "members": [{"member": "H", "r²SCAN": 130.0, "TASK": 110.0, "LAK": 120.0}, {"member": "F", "r²SCAN": 67.0, "TASK": 82.0, "LAK": 80.0}, {"member": "S", "r²SCAN": 44.0, "TASK": 57.0, "LAK": 51.0}, {"member": "Se", "note": "In r²SCAN and LAK other states lie between the host's edges, so the cell's own gap is narrower.", "r²SCAN": 46.0, "TASK": 60.0, "LAK": 53.0}, {"member": "Br", "r²SCAN": 62.0, "TASK": 83.0, "LAK": 67.0}, {"member": "I", "r²SCAN": 75.0, "TASK": 98.0, "LAK": 80.0}], "agreement": {"margin": 10.0, "all methods": {"on_each_member's_sign": {"agree": 6, "disagree": 0}, "on_each_pair's_order": {"agree": 12, "disagree": 0, "too_close_to_tell": 3}}, "TASK against r²SCAN": {"on_each_member's_sign": {"agree": 6, "disagree": 0}, "on_each_pair's_order": {"agree": 12, "disagree": 0, "too_close_to_tell": 3}, "mean_difference": 11.0, "mean_absolute_difference_as_percent_of_the_mean_size": 25.0, "mean_absolute_difference_in_changes_between_members_as_percent_of_their_mean_size": 46.0}, "LAK against r²SCAN": {"on_each_member's_sign": {"agree": 6, "disagree": 0}, "on_each_pair's_order": {"agree": 12, "disagree": 0, "too_close_to_tell": 3}, "mean_difference": 4.5, "mean_absolute_difference_as_percent_of_the_mean_size": 11.1, "mean_absolute_difference_in_changes_between_members_as_percent_of_their_mean_size": 23.6}}}, {"quantity": "the gap between the cell's own filled and empty bands, at the undoped lattice, in eV", "methods_and_checks": ["Plane-wave PAW calculations in VASP 6.6.1 (our patched build) of ordered supercells with the undoped lattice, on r²SCAN's structures (with rVV10 in a layered host), with no spin–orbit coupling. Our own script unfolds their bands onto the host's. It's over the k-points that were run, and counts the dopant's own bands. It's negative where they overlap, and isn't given where the carriers are clearly free or a band is partly filled."], "members": [{"member": "S", "r²SCAN": 1.242, "TASK": 2.079, "LAK": 1.482}, {"member": "Se", "note": "In r²SCAN and LAK other states lie between the host's edges, so the cell's own gap is narrower.", "r²SCAN": 1.185, "TASK": 2.024, "LAK": 1.428}], "agreement": {"margin": 0.01, "all methods": {"on_each_member's_sign": {"agree": 2, "disagree": 0}, "on_each_pair's_order": {"agree": 1, "disagree": 0}}, "TASK against r²SCAN": {"on_each_member's_sign": {"agree": 2, "disagree": 0}, "on_each_pair's_order": {"agree": 1, "disagree": 0}, "mean_difference": 0.838, "mean_absolute_difference_as_percent_of_the_mean_size": 69.1, "mean_absolute_difference_in_changes_between_members_as_percent_of_their_mean_size": 3.5}, "LAK against r²SCAN": {"on_each_member's_sign": {"agree": 2, "disagree": 0}, "on_each_pair's_order": {"agree": 1, "disagree": 0}, "mean_difference": 0.241, "mean_absolute_difference_as_percent_of_the_mean_size": 19.9, "mean_absolute_difference_in_changes_between_members_as_percent_of_their_mean_size": 5.3}}}]}